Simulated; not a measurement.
{"formula": "KYbSiS4", "space_group": "P2_1", "property": "relaxed structure and ground state", "method": {"name": "PBE0", "program": "dft", "in_general": "The crystal is relaxed with density functional theory in a plane-wave PAW code, using PBE0, a hybrid functional with a quarter of exact exchange, with spin. DFT starts from a learned potential's guess (PET-MAD or PET-OMat) where that lies near the starting structure, and from the starting structure too where the guess goes far. A few collinear magnetic orders are tried wherever a moment survives, and the relaxation keeps the starting symmetry unless such an order lowers it. All this is at 0 K, for perfectly ordered crystals, without zero-point energy, spin–orbit coupling, a Hubbard U or long-range dispersion forces. Here r²SCAN relaxes each crystal first and searches its magnetic orders. PBE0 then relaxes it again on a coarser k-mesh, and its energy is corrected to the usual mesh by the change that r²SCAN shows between the two. In HSE06, where we tested it, that leaves an error of about 2 meV per atom in an insulator, and up to 20 in a metal. Where both functionals give a crystal no moments and a gap of over 0.15 eV, and r²SCAN shows that the coarser mesh displaces its structure, that is corrected in the same way."}, "notes": ["Yb's 4f electrons are in the valence. Functionals often place such levels poorly, and we haven't tested PBE0 on them."], "structure": {"cell": {"a": 6.369, "b": 6.59, "c": 8.639, "beta": 107.12}, "sites": [["K", "2a", 0.2311, 0, 0.4347], ["Yb", "2a", 0.2689, 0.9738, 0.9501], ["Si", "2a", 0.2758, 0.5153, 0.1701], ["S", "2a", 0.073, 0.5756, 0.9324], ["S", "2a", 0.0765, 0.515, 0.3247], ["S", "2a", 0.481, 0.2455, 0.7842], ["S", "2a", 0.4729, 0.25, 0.1936]], "relaxed_in": "PBE0", "starting_structure": "a measured one from the Crystallography Open Database", "before_relaxation": {"space_group": "P2_1", "cell": {"a": 6.316, "b": 6.557, "c": 8.571, "beta": 108.09}, "sites": [["K", "2a", 0.2301, 0, 0.4358], ["Yb", "2a", 0.2693, 0.9786, 0.9505], ["Si", "2a", 0.2821, 0.5157, 0.174], ["S", "2a", 0.0746, 0.5715, 0.931], ["S", "2a", 0.0833, 0.5148, 0.3298], ["S", "2a", 0.4751, 0.2507, 0.7815], ["S", "2a", 0.4825, 0.2515, 0.2002]]}}, "values": {"volume_Å3_per_atom": 24.75, "density_g_per_cm3": 3.53, "formation_energy_eV_per_atom": -1.458, "band_gap_eV": 2.91, "least_direct_gap_eV": 2.91, "magnetic_order": "antiferromagnetic", "net_spin_moment_μB_per_formula_unit": 0.0, "largest_atomic_spin_moment_μB": 0.96}, "measured": ["Measured at 298 K: a = 6.316 Å, b = 6.557 Å, c = 8.571 Å and β = 108.09° (Zeitschrift für Kristallographie - New Crystal Structures 220, 293, 2005; COD 8102900). The relaxed volume is 2.7% larger. In the measured cell, the relaxed fractional coordinates put every atom within 0.07 Å of its measured place."], "notes_on_the_results": {"notes": ["Relaxed KYbSiS₄: space group P2_1, 14 atoms in the primitive cell, 24.75 Å³ per atom, 3.53 g/cm³", "Neighbours: K has 8 S at 3.23 to 3.61 Å [1 more S at 4.29 Å]. Yb has 7 S at 2.73 to 2.89 Å. Si has 4 S (1 at 2.10, 2 at 2.12 and 1 at 2.13 Å) [SiS₄ tetrahedron, angles 101 to 115°]. S1 has 1 Si at 2.12 Å, 2 Yb at 2.74 and 2.89 Å and 1 K at 3.23 Å. S2 has 1 Si at 2.10 Å, 1 Yb at 2.73 Å and 3 K (1 at 3.25, 1 at 3.40 and 1 at 3.58 Å). S3 and S4 have 1 Si at 2.12 to 2.13 Å, 2 Yb at 2.76 to 2.87 Å and 2 K at 3.36 to 3.61 Å. The shortest Yb–Si distance is 3.33 Å and K–Si 3.90 Å.", "DFT ends in this structure both from the starting structure and from a learned potential's guess.", "Formation energy: −1.458 eV per atom, from bcc K (space group Im-3m), fcc Yb (space group Fm-3m), Si (space group Fd-3m) and orthorhombic S₈ (space group Fddd).", "Magnetism: antiferromagnetic, with no net moment. Spins are opposed in half of the Yb–Yb pairs at 4.33 Å and in half at 5.01 Å. The spins form (011) layers 2.1 to 3.1 Å apart, two up and two down. The moments within atomic spheres, whose radii are about 0.4 of each atom's shortest bond and so grow with it, are Yb ±0.96 μB. r²SCAN searched the magnetic orders from 11 collinear starts, and its best with opposed spins was then relaxed in PBE0, as were parallel spins. In PBE0 it lies 0.3 meV per Yb below them, which is too little to rank them. In r²SCAN itself, the best order with opposed spins lies 3.2 meV per Yb below parallel spins.", "r²SCAN had relaxed the crystal to 24.66 Å³ per atom.", "Band gap (PBE0): 2.91 eV, direct. That is in the zone of the magnetic cell, which is twice as large as the crystal's primitive cell and folds its bands. On this structure r²SCAN's gap is 0.24 eV, and direct."]}, "run_times": {"this_calculation": ["r²SCAN single point, 9 runs (14 atoms): from 13 s (36 k-points, light settings) to 1.8 min (36 k-points, spin-polarised) on 4 vCPUs (AMD EPYC), summing to 7.8 min.", "r²SCAN single point, 20 runs (spin-polarised): from 17 s (14 atoms, 36 k-points, light settings) to 38 min (28 atoms, 64 k-points) on 16 vCPUs, summing to 58 min.", "r²SCAN relaxation, 3 runs (14 atoms, spin-polarised): from 53 s (30 k-points, 5 steps) to 8.3 min (120 k-points, 16 steps) on 16 vCPUs (AMD EPYC), summing to 10 min.", "PBE0 single point, 2 runs (28 atoms, spin-polarised): 26 min (12 k-points) and 29 min (15 k-points) on 32 vCPUs (AMD EPYC).", "PBE0 single point (14 atoms, 30 k-points, spin-polarised): 9.5 min on 16 vCPUs (AMD EPYC).", "PBE0 relaxation (28 atoms, 15 k-points, spin-polarised, 7 steps): 1.8 h on 32 vCPUs (AMD EPYC).", "PBE0 relaxation (14 atoms, 30 k-points, spin-polarised, 6 steps): 58 min on 16 vCPUs (AMD EPYC).", "r²SCAN single point with band energies, 2 runs (28 atoms, 64 k-points, spin-polarised): 4.6 min (bands at 129 k-points) and 5.0 min (bands at 46 k-points) on 16 vCPUs (AMD EPYC).", "PBE0 single point with band energies (28 atoms, 12 k-points, bands at 4 k-points, spin-polarised): 18 min on 32 vCPUs (AMD EPYC).", "Together these used 136 vCPU-hours."]}}